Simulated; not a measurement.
{"conductor": "Cu (fcc)", "boundary": "Σ31 (651)[-111] symmetric tilt boundary", "disorientation_deg": 17.9, "series": ["The resistance of grain boundaries in Cu (fcc): symmetric tilt about [-111]", "The resistance of the Σ31 (651)[-111] symmetric tilt boundary in cubic conductors"], "method": "Landauer transmission at zero bias between two semi-infinite perfect crystals, from plane-wave PAW DFT in our DFT code, in r²SCAN, PBEsol and LAK (the meta-GGA of Lebeda, Aschebrock and Kümmel), all on one structure. The junction's potential comes from a slab of 237 atoms, with about 15 Å or more of each crystal, k-points that span 38 Å or more, a Gaussian smearing of 0.1 eV and no search for lower electronic states. The program then solved that slab again with Fermi–Dirac occupations at 300 K, on k-points that it chose for an error of 1% in the resistance (114 inequivalent ones in r²SCAN, where the table of runs counts the first run's). Each crystal's potential comes from a bulk run of its own. The plane waves fade out smoothly around 450 eV in r²SCAN, 360 eV in PBEsol and 570 eV in LAK. The conductance per area, G, is averaged over the electrons' energies at 300 K, with the atoms at rest, and is summed over 1,089 inequivalent k-points in r²SCAN, which the program refined. With G₁ and G₂ the perfect crystals' ballistic conductances, the specific resistance is 1/G − (1/G₁ + 1/G₂)/2, a formula that takes the arriving electrons' directions to be randomised. 1 fΩ m² is 10⁻¹⁵ Ω m².", "structure_found_by": "The clean boundary is flat, ordered and at 0 K. 513 trials on interatomic potentials, ranked by the learned potential PET-MAD, proposed its forms. r²SCAN relaxed the best in a periodic bicrystal, whose boundaries are about 12 Å apart, and this is the lowest that ended soundly, or the simplest that ties with it. It was then set between two perfect crystals at r²SCAN's lattice, which were held at the offset of that bicrystal's grains, and r²SCAN relaxed the 24 Å between them again, in a slab with about 7 Å or more of each.", "tests": "On 15 ordered grain boundaries in 11 conductors, 25 Å of each crystal in the slab changed the resistance by at most 0.5%. Relaxing a region about 10 Å thicker around each of those boundaries changed its resistance by at most 2%. As a second code, SIESTA with TBtrans repeated 200 of our smaller ordered boundaries in PBEsol, on the same structures and by the same formula. Of those, 95 had a guest, and 183 were drawn at random. It gave no result on 2 more. Our DFT code's whole resistance differed from SIESTA's by a median 1.3%, and by at most 20%.", "lab_check": "This method missed its lab check. As a share of what measured polycrystals show for each boundary crossed, which is itself uncertain by up to twofold, the median resistance of clean coincidence boundaries was about 90% in Al, 20% in Cu and 20% in Ni. Against less certain measurements it was about 50% in Au and 80% in Mo. Aluminium's coherent twin resisted 9 times as much as in its one measurement, in each of two programs. Earlier studies by this method missed too, as real boundaries in bulk metals resisted more than the calculated ones.", "results": {"r²SCAN": {"specific_resistance_fOhm_m2": 0.0933, "conductance_per_fOhm_m2": 1.052, "perfect_crystal's_ballistic_conductance_per_fOhm_m2": 1.17, "percent_of_channels_reflected": 9.81, "program's_estimate_of_the_k_sum's_error_in_the_conductance_percent": 0.3}, "PBEsol": {"specific_resistance_fOhm_m2": 0.0928, "conductance_per_fOhm_m2": 1.053, "perfect_crystal's_ballistic_conductance_per_fOhm_m2": 1.17, "percent_of_channels_reflected": 9.78, "program's_estimate_of_the_k_sum's_error_in_the_conductance_percent": 0.3}, "LAK": {"specific_resistance_fOhm_m2": 0.0949, "conductance_per_fOhm_m2": 1.048, "perfect_crystal's_ballistic_conductance_per_fOhm_m2": 1.16, "percent_of_channels_reflected": 9.94, "program's_estimate_of_the_k_sum's_error_in_the_conductance_percent": 0.4}}, "range_across_methods_as_percent_of_their_mean": 2.2, "resistivity_that_one_such_boundary_across_a_line_every_10_nm_would_add_uOhm_cm": {"r²SCAN": 0.933, "PBEsol": 0.928, "LAK": 0.949}, "the_boundary": {"about": "In r²SCAN, for the clean boundary in the periodic bicrystal. A bond joins atoms within 3.05 Å. An atom is disturbed if its neighbours lie, as a root mean square, over a tenth of the shortest bond from their places in either grain.", "lattice_constants_A": [3.576, 3.576, 3.576], "energy_J_m2": 0.793, "excess_volume_A3_per_A2": 0.24, "repeat's_area_A2": 50.3, "the_boundary's_plane_is": "a mirror", "disturbed_atoms_per_nm2": 33.8, "net_bonds_missing_per_nm2": 7.9, "shortest_distances_A": {"bicrystal": {"Cu–Cu": 2.26}, "bulk": {"Cu–Cu": 2.53}}}, "its_electrons": {"method": "r²SCAN", "percent_reflected_at_0.15_eV_below_the_Fermi_level_at_it_and_0.15_eV_above": [9.3, 9.8, 10], "least_and_most_Bader_charge_e": {"between_the_crystals": {"Cu": [-0.04, 0.05]}, "in_the_lower_crystal": {"Cu": 0.0}}}, "structure": {"repeat_in_the_plane_A": [[6.1932, 0.0, 0.0], [-2.0644, 8.1276, 0.0]], "lower_crystal": {"fills_the_heights_below_A": 0.007, "vectors_A": [[-6.1932, 0.0, 0.0], [2.0644, -8.1276, 0.0], [-2.0644, 1.442, 0.2271]], "atoms_A": [["Cu", -1.032, 4.064, 6.024]]}, "atoms_between_A": [["Cu", -1.03, 7.211, 0.122], ["Cu", 5.161, 0.525, 0.346], ["Cu", 3.096, 1.966, 0.573], ["Cu", 1.031, 3.407, 0.802], ["Cu", -1.031, 4.851, 1.032], ["Cu", 3.102, 6.295, 1.255], ["Cu", 1.036, 7.733, 1.487], ["Cu", 1.03, 1.047, 1.71], ["Cu", 5.157, 2.491, 1.937], ["Cu", 3.096, 3.934, 2.164], ["Cu", 1.039, 5.376, 2.386], ["Cu", -1.022, 6.817, 2.626], ["Cu", 5.162, 0.132, 2.847], ["Cu", 3.089, 1.569, 3.072], ["Cu", 1.026, 3.012, 3.298], ["Cu", -1.028, 4.462, 3.531], ["Cu", 3.113, 5.909, 3.751], ["Cu", 1.042, 7.342, 3.994], ["Cu", 1.025, 0.651, 4.211], ["Cu", 5.144, 2.097, 4.433], ["Cu", 3.089, 3.54, 4.653], ["Cu", 1.046, 4.991, 4.874], ["Cu", -1.001, 6.434, 5.144], ["Cu", 3.102, 7.874, 5.355], ["Cu", 3.074, 1.168, 5.575], ["Cu", 1.003, 2.611, 5.784], ["Cu", -1.037, 4.079, 6.018], ["Cu", 3.135, 5.535, 6.227], ["Cu", 1.067, 6.956, 6.527], ["Cu", 1.024, 0.251, 6.73], ["Cu", 5.114, 1.697, 6.932], ["Cu", 3.057, 3.138, 7.121], ["Cu", 1.039, 4.609, 7.325], ["Cu", -0.955, 6.068, 7.718], ["Cu", 3.122, 7.5, 7.898], ["Cu", 3.056, 0.758, 8.105], ["Cu", 0.962, 2.197, 8.266], ["Cu", 5.11, 3.695, 8.462], ["Cu", 3.127, 5.173, 8.632], ["Cu", 1.114, 6.601, 9.154], ["Cu", -1.033, 7.997, 9.324], ["Cu", 5.089, 1.303, 9.455], ["Cu", 3.01, 2.744, 9.569], ["Cu", 0.964, 4.221, 9.7], ["Cu", -0.881, 5.774, 10.472], ["Cu", 3.155, 7.196, 10.567], ["Cu", 3.042, 0.437, 10.717], ["Cu", 0.934, 1.879, 10.784], ["Cu", 5.049, 3.346, 10.852], ["Cu", 3.011, 4.825, 10.916], ["Cu", 0.875, 4.059, 12.048], ["Cu", 2.984, 2.568, 12.048], ["Cu", 5.08, 1.093, 12.048], ["Cu", -1.041, 7.773, 12.048], ["Cu", 1.197, 6.445, 12.048], ["Cu", 3.011, 4.825, 13.179], ["Cu", 5.049, 3.346, 13.243], ["Cu", 0.934, 1.879, 13.311], ["Cu", 3.042, 0.437, 13.378], ["Cu", 3.155, 7.196, 13.528], ["Cu", -0.881, 5.774, 13.623], ["Cu", 0.964, 4.221, 14.395], ["Cu", 3.01, 2.744, 14.526], ["Cu", 5.089, 1.303, 14.641], ["Cu", -1.033, 7.997, 14.771], ["Cu", 1.114, 6.601, 14.941], ["Cu", 3.127, 5.173, 15.463], ["Cu", 5.11, 3.695, 15.633], ["Cu", 0.962, 2.197, 15.829], ["Cu", 3.056, 0.758, 15.99], ["Cu", 3.122, 7.5, 16.197], ["Cu", -0.955, 6.068, 16.377], ["Cu", 1.039, 4.609, 16.77], ["Cu", 3.057, 3.138, 16.974], ["Cu", 5.114, 1.697, 17.163], ["Cu", 1.024, 0.251, 17.365], ["Cu", 1.067, 6.956, 17.568], ["Cu", 3.135, 5.535, 17.868], ["Cu", -1.037, 4.079, 18.077], ["Cu", 1.003, 2.611, 18.311], ["Cu", 3.074, 1.168, 18.52], ["Cu", 3.102, 7.874, 18.74], ["Cu", -1.001, 6.434, 18.951], ["Cu", 1.046, 4.991, 19.222], ["Cu", 3.089, 3.54, 19.442], ["Cu", 5.144, 2.097, 19.662], ["Cu", 1.025, 0.651, 19.884], ["Cu", 1.042, 7.342, 20.101], ["Cu", 3.113, 5.909, 20.344], ["Cu", -1.028, 4.462, 20.564], ["Cu", 1.026, 3.012, 20.797], ["Cu", 3.089, 1.569, 21.023], ["Cu", 5.162, 0.132, 21.248], ["Cu", -1.022, 6.817, 21.469], ["Cu", 1.039, 5.376, 21.709], ["Cu", 3.096, 3.934, 21.932], ["Cu", 5.157, 2.491, 22.158], ["Cu", 1.03, 1.047, 22.385], ["Cu", 1.036, 7.733, 22.608], ["Cu", 3.102, 6.295, 22.84], ["Cu", -1.031, 4.851, 23.063], ["Cu", 1.031, 3.407, 23.293], ["Cu", 3.096, 1.966, 23.522], ["Cu", 5.161, 0.525, 23.749], ["Cu", -1.03, 7.211, 23.973]], "upper_crystal": {"fills_the_heights_above_A": 24.088, "vectors_A": [[6.1932, 0.0, 0.0], [-2.0644, 8.1276, 0.0], [2.0644, -1.442, 0.2271]], "atoms_A": [["Cu", -1.032, 4.064, 18.071]]}}, "run_times": ["r²SCAN relaxation between two leads, in our DFT code (167 atoms): 22 s on one H200.", "r²SCAN transmission in our DFT code (237 atoms): 933 s on one H200.", "PBEsol transmission in our DFT code (237 atoms): 455 s on one H200.", "LAK transmission in our DFT code (237 atoms): 1,650 s on one H200."]}